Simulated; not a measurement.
{"formula": "Pt2Al3", "space_group": "P-3m1", "property": "relaxed structure and ground state", "method": {"name": "SCAN", "program": "VASP 6.6.1", "in_general": "The crystal is relaxed with density functional theory in VASP, a plane-wave PAW code, using SCAN, a meta-GGA functional, with spin. DFT starts from a learned potential's guess (PET-MAD or PET-OMat) where that lies near the starting structure, and from the starting structure too where the guess goes far. A few collinear magnetic orders are tried wherever a moment survives, and the relaxation keeps the starting symmetry unless such an order lowers it. All this is at 0 K, for perfectly ordered crystals, without zero-point energy, spin–orbit coupling, a Hubbard U or long-range dispersion forces. VASP gives the energies, forces and stresses, and our own optimiser moves the atoms and the cell, with the stress corrected for the finite cutoff."}, "structure": {"cell": {"a": 4.188, "c": 5.148}, "sites": [["Pt", "2d", "1/3", "2/3", 0.1671], ["Al", "1a", 0, 0, 0], ["Al", "2d", "1/3", "2/3", 0.6509]], "relaxed_in": "SCAN", "starting_structure": "a calculated one from the Materials Project", "before_relaxation": {"space_group": "P-3m1", "cell": {"a": 4.207, "c": 5.189}, "sites": [["Pt", "2d", "1/3", "2/3", 0.1661], ["Al", "1a", 0, 0, 0], ["Al", "2d", "1/3", "2/3", 0.6468]]}}, "values": {"volume_Å3_per_atom": 15.64, "density_g_per_cm3": 10.0, "formation_energy_eV_per_atom": -1.281, "band_gap_eV": 0.0, "magnetic_order": "none"}, "notes_on_the_results": {"notes": ["Relaxed Pt₂Al₃: space group P-3m1, 5 atoms in the primitive cell, 15.64 Å³ per atom, 10.00 g/cm³", "Neighbours: Pt has 8 Al at 2.49 to 2.66 Å and 3 Pt at 2.97 Å. Al1 has 6 Pt at 2.57 Å and 6 Al at 3.01 Å. Al2 has 5 Pt (1 at 2.49, 3 at 2.59 and 1 at 2.66 Å) and 6 Al (3 at 2.87 and 3 at 3.01 Å).", "Formation energy: −1.281 eV per atom, from fcc Pt (space group Fm-3m, ferromagnetic in SCAN, unlike the real metal) and fcc Al (space group Fm-3m).", "Magnetism: no moments. No lower state came from starting with parallel spins.", "Band gap (SCAN): none, so it is a metal. The density of states at the Fermi level, averaged over about 0.1 eV, is 0.17 per eV per atom."]}, "run_times": {"this_calculation": ["VASP, SCAN single point, 4 runs (5 atoms): from 37 s (288 k-points, light settings) to 96 s (800 k-points) on 4 vCPUs (AMD EPYC), summing to 4.4 min.", "The learned potential PET-OMat, finite-difference Hessian to precondition DFT's relaxation (5 atoms): 12 s on 4 vCPUs (AMD EPYC).", "VASP, SCAN relaxation (5 atoms, 288 k-points, 3 steps): 2.5 min on 4 vCPUs (AMD EPYC).", "VASP, SCAN single point with band energies (5 atoms, 800 k-points, bands at 208 k-points): 1.8 min on 16 vCPUs (Intel Xeon).", "Together these used 57 vCPU-minutes."]}}